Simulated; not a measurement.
{"formula": "CaPd2SnSb", "space_group": "P4/nmm", "property": "relaxed structure and formation energy", "method": {"name": "r²SCAN", "program": "dft", "known_error": "On compounds other than oxides and halides in our tests, it missed measured formation enthalpies by 0.06 eV per atom and volumes by 1.6% on average. Its competing phases and elements may have used any of our builds. Put on one zero, their energies agreed within 0.13 meV per atom in nine of ten, but about one magnetic run in fifty ended in another state."}, "notes": ["A learned potential took the relaxation's first steps, and DFT finished it. No distortion of lower symmetry was looked for, except any that an order of spins or orbitals brings, so the crystal may be unstable against one.", "The values with spin–orbit coupling rest on a further run, with no atom moved. All the others leave it out.", "The hull is built from a list of measured and predicted phases of these elements, in the same method. Most of those were relaxed by a learned potential and then loosely by DFT, which in a few left the potential's cell as it was.", "In our tests the cohesive energies of 22 transition metals missed by 0.4 eV per atom on average, and a compound carries its elements' errors in proportion.", "The states at the Fermi level are averaged over about 0.1 eV.", "A label such as Pd1 counts that element's sites, in the structure's order.", "Our list of phases has no other structure of this formula, so none was compared.", "r²SCAN puts grey tin, the reference for Sn, about 0.1 eV per atom too far below white tin, the metal (against the real difference in Mehl et al., arXiv:2010.07168). So a metal's formation energy can be about 0.1 eV too high for each Sn atom, as our fit to measured intermetallics also finds, with a wide scatter. That changes its energy above the hull only where elemental Sn is a competing phase."], "structure": {"origin_choice": 2, "cell": {"a": 4.469, "c": 11.103}, "sites": [["Ca", "2c", 0.25, 0.25, 0.2387], ["Pd", "2a", 0.75, 0.25, 0], ["Pd", "2c", 0.25, 0.25, 0.6348], ["Sn", "2b", 0.75, 0.25, 0.5], ["Sb", "2c", 0.25, 0.25, 0.8682]], "relaxed_in": "r²SCAN", "before_relaxation": {"source": "a calculated one from the Open Quantum Materials Database", "space_group": "P4/nmm", "origin_choice": 2, "cell": {"a": 4.531, "c": 11.042}, "sites": [["Ca", "2c", 0.25, 0.25, 0.2379], ["Pd", "2a", 0.75, 0.25, 0], ["Pd", "2c", 0.25, 0.25, 0.6351], ["Sn", "2b", 0.75, 0.25, 0.5], ["Sb", "2c", 0.25, 0.25, 0.87]]}}, "values": {"formation_energy_eV_per_atom": -0.756, "energy_above_hull_meV_per_atom": 53, "cohesive_energy_eV_per_atom": 3.97, "band_gap_eV": 0.0, "states_at_fermi_level_per_eV_per_atom": 0.48, "unenhanced_sommerfeld_coefficient_mJ_per_K2_per_mol_of_atoms": 1.13, "density_g_per_cm3": 7.39, "volume_Å3_per_atom": 22.18, "magnetic_order": "none", "formation_energy_with_spin_orbit_eV_per_atom": -0.751, "band_gap_with_spin_orbit_eV": 0.0, "states_at_fermi_level_with_spin_orbit_per_eV_per_atom": 0.48, "dimensions_of_bonding": 3, "is_polar": false, "nearest_neighbours_Å": {"Pd–Sb": 2.59, "Pd–Sn": 2.69, "Ca–Sb": 3.38}, "neighbours": {"Ca": "4 Sb at 3.38 Å, 8 Pd (4 at 3.46 and 4 at 3.47 Å) and 4 Sn at 3.66 Å", "Pd1": "4 Sb at 2.67 Å, 4 Pd at 3.16 Å and 4 Ca at 3.47 Å", "Pd2": "1 Sb at 2.59 Å, 4 Sn at 2.69 Å and 4 Ca at 3.46 Å", "Sn": "4 Pd at 2.69 Å, 4 Sn at 3.16 Å and 4 Ca at 3.66 Å [distorted cuboctahedron]", "Sb": "5 Pd (1 at 2.59 and 4 at 2.67 Å) and 4 Ca at 3.38 Å"}, "lowest_mixture_of_other_formulas": [{"formula": "CaPdSb", "space_group": "Pnma", "share_of_atoms": 0.6, "formation_energy_eV_per_atom": -1.014, "structure_is_from": "the Materials Project"}, {"formula": "PdSn", "space_group": "Pnma", "share_of_atoms": 0.4, "formation_energy_eV_per_atom": -0.503, "structure_is_from": "the Materials Project"}], "energy_above_that_mixture_meV_per_atom": 53}, "notes_on_the_results": {"notes": ["The formation energy is relative to fcc Ca, fcc Pd (ferromagnetic in r²SCAN, unlike the real metal; the moments lower that metal by about 10 meV per Pd atom), grey Sn and rhombohedral Sb.", "No lower state came from starting with parallel or opposed spins."]}, "run_times": {"relaxation_and_ground_state": ["The learned potential PET-MAD, first guess at the structure, which DFT may not use (10 atoms): 15 s on 4 vCPUs (Intel Xeon).", "r²SCAN single point, 8 runs: from 9 s (10 atoms, 36 k-points, spin-polarised) to 62 s (20 atoms, 72 k-points, spin-polarised, light settings) on 4 vCPUs (Intel Xeon), summing to 3.3 min.", "r²SCAN single point, 2 runs (20 atoms, 72 k-points, spin-polarised, light settings): 15 to 19 s each on 16 vCPUs (AMD EPYC).", "r²SCAN relaxation (10 atoms, 196 k-points, 5 steps): 9 s on 16 vCPUs (AMD EPYC).", "r²SCAN single point with band energies (10 atoms, 196 k-points, bands at 121 k-points): 11 s on 16 vCPUs (AMD EPYC).", "r²SCAN single point with density of states (10 atoms, 147 k-points, 1,176-point k-mesh for the density of states): 9 s on 16 vCPUs (Intel Xeon).", "r²SCAN+SOC single point with density of states (10 atoms, 147 k-points, 1,176-point k-mesh for the density of states): 26 s on 16 vCPUs (AMD EPYC).", "Together these used 38 vCPU-minutes."]}}